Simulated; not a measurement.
{"formula": "Nb3MoRu2", "space_group": "Cmmm", "property": "optical response and colour of a metal", "method": {"name": "r²SCAN", "program": "dft", "known_error": "In our tests on 21 metals, its reflectance near 633 nm missed the measured one by 4 percentage points in the median, but by 19 to 28 in copper, TiN and AuAl₂, and in an earlier test by 38 in VN."}, "notes": ["The spectrum is that of independent particles, without local fields or spin–orbit coupling. The free electrons' damping isn't calculated, but taken as 0.1 eV. The transitions between bands are smeared by 0.1 eV, and their lifetimes, which would smooth peaks and dips, are left out.", "A reflectance is a flat surface's at normal incidence, and the colour is that of its mirror reflection in daylight. They and ε are means over polarisations. The film is free-standing and has that mean ε, and the sunlight is AM1.5G. The sphere is far smaller than the wavelength, and a value for a range is a mean over photon energy.", "The lowest plasmon is taken as the first energy at which ε₁ rises through zero with an ε₂ under 2, or under 5 if that zero is sharp. The strongest peak of energy loss can lie far higher. Over 8 eV ε₁ often grazes zero, so the plasmon can be many eV wide, and another zero could have counted. Its energy hasn't been tested against measurement."], "structure": {"cell": {"a": 4.481, "b": 13.487, "c": 3.184}, "sites": [["Nb", "2a", 0, 0, 0], ["Nb", "4i", 0, 0.3361, 0], ["Mo", "2c", 0.5, 0, 0.5], ["Ru", "4j", 0, 0.1696, 0.5]], "relaxed_in": "r²SCAN", "starting_structure": "a calculated one from the Alexandria database"}, "values": {"unscreened_plasma_energy_of_free_electrons_eV": 4.57, "least_unscreened_plasma_energy_over_polarisations_eV": 3.5, "polarisation_of_plasmon_and_onset": "along a", "lowest_plasmon_eV": 10.67, "interband_onset_eV": null, "reflectance_percent": {"450 nm": 61, "550 nm": 64, "633 nm": 62, "650 nm": 62}, "permittivity_at_633_nm": {"ε1": 9.9, "ε2": 42}, "interband_ε2": {"0.5 eV": 75, "0.75 eV": 53, "1 eV": 41, "1.25 eV": 42, "1.5 eV": 41, "2 eV": 42, "3 eV": 27, "5 eV": 20}, "colour_CIELAB": {"L*": 84, "a*": -2, "b*": 2, "C*": 3}, "sunlight_absorbed_by_an_opaque_piece_percent": 37, "daylight_through_a_10_nm_film_percent": 9, "width_of_hyperbolic_range_eV": 0.0, "absorption_of_a_small_sphere_in_water_um2_per_um3": {"400 to 700 nm": 7.8, "700 to 1350 nm": 3.1}, "mean_interband_ε2_from_800_to_2500_nm": 48}, "ground_state": {"method": "r²SCAN", "program": "dft", "energy_above_hull_meV_per_atom": 15, "magnetic_order": "none"}, "notes_on_the_results": {"notes": ["The free electrons' plasma energy is 4.57 eV (5.1 along a, 3.5 along b and 4.9 along c). The plasmon is given for light polarised along a, where the crystal conducts best. That polarisation's ε₁ first rises through zero at 1.07 eV, but with an ε₂ of 34 that is too damped to count as a plasmon. The lowest zero that is sharp, or has little loss, is the plasmon at 10.67 eV.", "For light polarised along a, the ε₂ of the transitions between bands is already over 1 at 0.3 eV, the lowest energy that is looked at, so no onset is given. A clear window, in which it stays under 1 just above the plasmon, is looked for only where the plasmon lies under 5 eV.", "The absorption of a small sphere of it in water has no strong, clear peak between 0.5 and 5 eV, but rises to 25 μm² per μm³ by 5 eV. The sphere's plasmon needs ε₁ near −3.5 and a small ε₂.", "From 0.55 eV to 1.06 eV, ε₁ is negative for one polarisation and positive for another, and that is the widest of several such stretches. But to count as hyperbolic it has to be larger in size than ε₂ in both, and no such range is 0.05 eV wide. Within that stretch it comes nearest at 0.91 eV, where ε is −11 + 43i along a, 15 + 53i along b and 0.07 + 45i along c."]}, "run_times": {"this_property": ["r²SCAN single point with independent-particle optics (6 atoms, 640 k-points, 160-point k-mesh for the optics, 105 bands, k·p interpolation between the k-points): 79 s on 4 vCPUs (AMD EPYC)."]}}